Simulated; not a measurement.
{"fragment": "ZrI4", "formula": "ZrI4", "face": "D0₂₃-ZrAl₃(110)", "about": "Part of a network of reactions for the thermal atomic layer deposition of ZrAl3 on itself. The slab was cut from the crystal at rev-vdW-DF2's lattice (a = 4.007, c = 17.296 Å), and is 8.6 Å thick, with its lowest 57% of atoms held and Al outermost. In rev-vdW-DF2 it had the lowest surface energy of 26 endings of 5 low-index faces that aren't polar, each in its smallest cell, at chemical potentials midway between those of the film's equilibria with its two neighbouring solids. In rev-vdW-DF2's tests of this slab with Cl, CO and an adatom, a finer k-mesh than the energies' moved an energy of adsorption by up to 0.03 eV (1.9%), a wider cell (where the site was the same) by 0.01 eV (0.7%), and more held layers by 0.05 eV (3.6%), where the percentages are of those energies' mean size. The film is taken to be this form of the crystal, though it may grow in another, or be amorphous.", "method": "Plane-wave PAW DFT. rev-vdW-DF2 made the structures and vibrations, from starts that learned potentials proposed, and r²SCAN+rVV10, optB88-vdW and RPBE are single points on those structures. optB88-vdW is close kin to rev-vdW-DF2, so their agreement shows little, and RPBE has no dispersion, so it binds large fragments too weakly. A star marks what is adsorbed. Each fragment is alone in its cell on a clean face, where a film that grows is crowded and rough. Energies are electronic, with no zero-point energy unless they say so. The slab is Al66Zr18, with its lowest 48 atoms held, in a cell of 1.47 nm² by 25 Å, with a dipole correction. Its k-mesh is 2×2 shifted for structures and 3×3 shifted for energies, which are extrapolated from a Gaussian smearing of 0.2 eV. Each energy had a search for lower electronic states. rev-vdW-DF2's also tested for a magnet, and the other methods have spin only where it found one. Free molecules and solids were relaxed in rev-vdW-DF2 too, in cells and meshes of their own, and each method has one cutoff for them and the slab. Atoms count as bonded within 1.22 times the sum of their covalent radii plus 0.1 Å, and hollows of different stacking aren't told apart. Wavenumbers are with the slab held still, so by the reduced mass the stretch of a bond to one of its atoms is too low, by up to about half where that atom is much the lighter.", "search": "The learned potential PET-MAD relaxed 112 starts, which were made by bringing the free molecule down onto the face, and as that could put its centre on the slab, 72 more that were docked. It then tried 96 changes to the lowest. Another learned potential relaxed 144 more starts. DFT relaxed 3 of the proposed structures.", "known_errors": ["Against 9 binding energies of H, O and small molecules on Ru, Rh and Ir, derived from measurements, the mean absolute error was 0.33 eV (29% of the mean size) in rev-vdW-DF2, 0.49 (43%) in r²SCAN+rVV10, 0.33 (29%) in optB88-vdW and 0.29 (25%) in RPBE. In rev-vdW-DF2, all of them were too strong. RPBE's error is mostly that of NH₃ and two alkanes, which it binds too weakly or not at all. In rev-vdW-DF2, 7 differences between them of over 0.2 eV (0.61 on average) were 25% off, and 100% had the right sign. So rev-vdW-DF2 missed our pass mark (0.2 eV and 25%, with differences under 50% off and 85% right in sign). Trends between faces are barely tested. No measured case had a halogen, a precursor or a large ligand, or was on Mo or a compound.", "In all 26 whole reactions that were checked against tabulated enthalpies (of metal halides, carbonyls and RuO₄), all four methods put the way from the gaseous precursor to the film too far uphill, by a mean 1.6 to 1.9 eV a molecule (47% to 57% of the mean size). Their spread doesn't show this error, and how it's shared among the steps is unknown.", "A random 75 early fragments were searched again, about three times as hard and from another seed. In rev-vdW-DF2 that found a state over 0.1 eV lower (3% of a mean formation energy) in 6 of them, by at most 0.8 eV. The larger ones among them had had about 50 to 65 starts on PET-MAD, where later ones have 112."], "first_starts_that_became_something_else_on_PET-MAD": {"ZrI3* + I*": 1}, "adsorption_energy_eV": {"reaction": "ZrI4(g) → ZrI4*", "rev-vdW-DF2": -2.77, "r²SCAN+rVV10": -2.88, "optB88-vdW": -2.72, "RPBE": -1.27, "range": "1.61 eV, 67% of their mean size (0.16 eV without RPBE)", "signs": "agree"}, "formation_energy_eV": {"reaction": "Zr(solid) + 4 HI(g) → ZrI4* + 2 H2(g)", "rev-vdW-DF2": -7.85, "r²SCAN+rVV10": -8.35, "optB88-vdW": -8.06, "RPBE": -6.34, "range": "2.01 eV, 26% of their mean size (0.50 eV without RPBE)", "signs": "agree"}, "desorption": {"about": "Whole, by detailed balance with an ideal gas, assuming that every collision sticks with no barrier, on 15 sites a nm². It may react sooner. The adsorbate's atoms vibrate harmonically on a rigid slab, with imaginary modes and those under 50 cm⁻¹ raised to that, which understates the entropy of what is loosely bound.", "°C": [200, 300, 400], "rev-vdW-DF2_zero_point_change_on_adsorbing_eV": 0.01, "free_energy_of_adsorption_at_10_Pa_eV": {"rev-vdW-DF2": [-1.35, -1.07, -0.79], "r²SCAN+rVV10": [-1.46, -1.18, -0.9], "optB88-vdW": [-1.3, -1.02, -0.74], "RPBE": [0.15, 0.44, 0.71]}, "log10_rate_constant_per_s": {"rev-vdW-DF2": [-10.9, -5.9, -2.5], "r²SCAN+rVV10": [-12.1, -6.9, -3.3], "optB88-vdW": [-10.3, -5.4, -2.1], "RPBE": [5.2, 7.3, 8.8], "range": [17.3, 14.2, 12.1], "range_without_RPBE": [1.8, 1.5, 1.2]}}, "in_rev-vdW-DF2": {"bonded": "Zr to 4 Al and 1 Zr; I to 1 Al (×4)", "bonds_to_the_slab_Å": {"Zr1–Zr(s)": [3.07], "Zr1–Al(s)": [3.17, 3.17, 3.18, 3.18], "I2–Al(s)": [2.76], "I3–Al(s)": [2.83], "I4–Al(s)": [2.83], "I5–Al(s)": [2.76]}, "own_bonds_Å": {"Zr1–I2": 2.95, "Zr1–I3": 2.9, "Zr1–I4": 2.9, "Zr1–I5": 2.95}, "bader_charge_e": -1.17, "bader_charges_e": {"Zr1": 1.3, "I2": -0.63, "I3": -0.61, "I4": -0.61, "I5": -0.63}, "work_function_eV": {"clean": 4.21, "with_it": 4.29}, "d_band_centre_of_the_bonded_atoms_when_clean_eV": 1.24, "largest_move_of_a_slab_atom_Å": 0.11, "wavenumbers_cm-1": "18 24 32 56 65 67 70 76 80 84 100 105 155 173 175", "poses_and_their_eV_above_it_on_the_structures_mesh": [["Zr to 4 Al and 1 Zr; I to 1 Al (×4)", 0.0], ["Zr to 5 Al; I to 1 Al (×4)", 0.28], ["Zr to 5 Al and 1 Zr; I to 1 Al (×3); I to 2 Al and 1 Zr", 0.43]], "structure_Å": "Zr1 0.00 0.00 1.67; I2 -0.03 2.77 2.68; I3 2.76 0.01 2.57; I4 0.04 -2.76 2.57; I5 -2.77 -0.02 2.68; Zr(s) -0.13 0.13 -1.39; Al(s) -0.69 2.62 0.01; Al(s) -2.63 0.64 0.01; Al(s) 2.51 -0.40 -0.22; Al(s) 0.44 -2.51 -0.21"}, "run_times": ["a search for a fragment's poses with the learned potential PET-MAD (89 atoms): 1,055 s on 16 vCPUs (Intel Xeon).", "relaxations with a learned potential, and not DFT (89 atoms): 36 s on one shared H100.", "rev-vdW-DF2 relaxation of a slab, 4 runs (84 to 89 atoms): 34 to 242 s each on 16 vCPUs (AMD EPYC, Intel Xeon).", "rev-vdW-DF2 single point on a slab, with a search for lower electronic states, 3 runs (84 to 89 atoms): 63 to 272 s each on 16 vCPUs (AMD EPYC, Intel Xeon).", "r²SCAN+rVV10 single point on a slab, with a search for lower electronic states, 2 runs (84 to 89 atoms): 99 to 125 s each on 16 vCPUs (AMD EPYC).", "optB88-vdW single point on a slab, with a search for lower electronic states, 2 runs (84 to 89 atoms): 56 to 112 s each on 16 vCPUs (AMD EPYC, Intel Xeon).", "RPBE single point on a slab, with a search for lower electronic states, 2 runs (84 to 89 atoms): 25 to 31 s each on 16 vCPUs (AMD EPYC).", "rev-vdW-DF2 force constants of an adsorbate by finite differences in the DFT code (89 atoms): 601 s on 16 vCPUs (Intel Xeon)."]}